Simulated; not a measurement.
{"formula": "Sr3SeF3", "space_group": "R-3", "property": "vacancy", "of": {"defect": "Sr vacancy", "charge": 0}, "method": {"name": "r²SCAN supercell, relaxed in a fixed cell", "program": "dft", "known_error": "In 25 pure metals the vacancy's energy was 0.3 eV from the measured one on average and up to 1.1 eV off, and five vacancies other than O's in compounds with a gap were 0.2 to 1.1 eV too low; no alloy or metallic compound was checked, and of magnetic compounds only two oxides, whose O vacancies were 0.3 and 0.9 eV too high."}, "notes": ["It is in a supercell of 70 atoms that repeats every 11.0 Å.", "Only the neutral defect was calculated, though in a crystal with a gap a charged one may cost less."], "caution": "Some of these results are doubtful; see the notes after them.", "structure": {"cell": {"a": 7.284, "c": 21.085}, "sites": [["Sr", "18f", 0.0004, 0.3274, 0.0881], ["Se", "6c", 0, 0, 0.3333], ["F", "18f", 0.002, 0.3322, 0.2057]], "relaxed_in": "r²SCAN", "starting_structure": "a calculated one from the Alexandria database"}, "values": {"formation_energy_with_its_atom_put_in_its_element_eV": 1.76, "the_same_with_no_atom_moved_eV": 3.33, "element_as": "fcc Sr (space group Fm-3m, ferromagnetic in r²SCAN, unlike the real metal; the moments lower that metal by about 8 meV per Sr atom)", "change_of_net_moment_muB": 2.0}, "ground_state": {"method": "r²SCAN", "program": "dft", "energy_above_hull_meV_per_atom": 78, "magnetic_order": "none"}, "notes_on_the_results": {"notes": ["Relaxing moves the nearest atoms: 4 F by 0.17 to 0.84 Å outwards. The distances that shorten by 0.4 Å or more, to under 3.6 Å, are 2 F–F from 4.24 to 3.49 Å.", "The crystal's gap in r²SCAN is 0.94 eV, and the vacancy leaves 2.0 empty states in it, about 0.5 eV above the valence band.", "Many real oxides, nitrides and halides trap a hole on one or two anions beside a cation's vacancy, and a functional without exact exchange tends to spread it. So such a vacancy's empty levels may lie much deeper in the gap, and nothing here shows that it is a shallow acceptor.", "A learned potential (PET-OMat) gave DFT its first guess, and found no other low minimum by pushing the atoms around this vacancy. From the undistorted crystal, DFT reached the same energy. Four further starting structures for DFT had a new bond between two of the vacancy's anions. Those gave no clearly lower form.", "The crystal lies above a mixture that has elemental Sr, so Sr's chemical potential in it may be above the element's, which would raise the energy by as much.", "The remaining notes are on the crystal's structure and ground state.", "At its size, the gap in r²SCAN is typically 20 to 40% too narrow, by our tests, and can be under half the real one."]}, "run_times": {"this_property": ["The learned potential PET-OMat, relaxations of a supercell with a vacancy (69 atoms, 1 defect position): 47 s on 16 vCPUs (AMD EPYC).", "r²SCAN relaxation in a fixed cell, 13 runs (8 k-points): from 28 s (70 atoms, 4 steps) to 12 min (69 atoms, spin-polarised, 7 steps) on 16 vCPUs, summing to 60 min.", "r²SCAN single point, 27 runs: from 27 s (14 atoms, 180 k-points) to 7.7 min (69 atoms, 8 k-points, spin-polarised) on 16 vCPUs, summing to 1.7 h.", "r²SCAN single point (14 atoms, 40 k-points): 20 s on 4 vCPUs (Intel Xeon).", "Together these used 44 vCPU-hours.", "Its runs, timed or not, include those on the perfect crystal, but not any shared ones behind its element's energy."]}}